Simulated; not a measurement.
{"formula": "V6GaAl2", "space_group": "P-1", "property": "altermagnetism and spin splitting", "method": {"name": "r²SCAN", "program": "dft", "known_error": "Its classing of a given order agreed with a second analysis for all 137 antiferromagnets in our tests, so it is as sure as the calculated order and structure."}, "caution": "The crystal's structure or ground state is in some doubt; see the notes after the results.", "values": {"is_altermagnet": false, "largest_spin_moment_within_a_sphere_μB": 0.81}, "structure": {"cell": {"a": 2.606, "b": 6.756, "c": 7.335, "alpha": 98.65, "beta": 92.6, "gamma": 101.12}, "sites": [["V", "2i", 0.058, 0.3176, 0.5575], ["V", "2i", 0.2095, 0.6747, 0.1097], ["V", "2i", 0.3411, 0.9971, 0.6669], ["Ga", "1a", 0, 0, 0], ["Al", "2i", 0.41, 0.3544, 0.2327]], "relaxed_in": "r²SCAN", "starting_structure": "a calculated one from the Alexandria database"}, "ground_state": {"method": "r²SCAN", "program": "dft", "energy_above_hull_meV_per_atom": 97, "magnetic_order": "antiferromagnetic", "kind_of_order_is_decided_in_this_method": false}, "notes_on_the_results": {"notes": ["In the calculated order, spins are parallel out to 2.50 Å, and opposed in all of the V1–V2 pairs at 2.56 Å and in all of the V2–V3 pairs at 2.59 Å. An element's sites are numbered as they come in the structure. The real crystal's pattern can be another.", "It isn't an altermagnet, since a translation takes one spin's atoms to the other's, which makes the two spins' bands the same at every k-point. None of the orders that were searched is one.", "The remaining notes are on the crystal's structure and ground state.", "The magnetic order is undecided, since the lowest states are too close to rank with confidence. DFT often gives a metal weak moments that the real one lacks, so this one's may not be real."]}}